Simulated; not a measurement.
{"formula": "Gd7CoI12", "space_group": "P1", "property": "electric field gradients and quadrupole couplings", "method": {"name": "r²SCAN+rVV10", "program": "dft", "known_error": "In our tests on 74 crystals, none a known magnet or with a U, 83 quadrupole couplings lay typically 10% from the measured ones, but small ones can be far off, and in four salts with nearly degenerate d orbitals Fe's Mössbauer splittings were mostly 1.6 to 3 times too large."}, "notes": ["The gradients are for atoms at rest. Vzz is the tensor's principal value of largest size. A coupling is the size of eQVzz/h, for the isotope's tabulated quadrupole moment Q (Stone, IAEA, INDC(NDS)-0833, 2021). A site's number counts its element's sites in the structure's order.", "Spin–orbit coupling is left out, which can move the gradients at and beside Gd and I. In our tests it moved some heavy elements' by next to nothing, and Bi's in Bi₂Se₃ by over half.", "The gradients are those of the magnetic state, whose order, uneven filling of the orbitals or slight distortion can give a site a gradient or an asymmetry that the structure's symmetry forbids. Where it makes a site's atoms differ, the largest is given. An NQR line leaves out the hyperfine field of that order, which would split it.", "The remaining notes are on the crystal's structure and ground state.", "Without a U, the gap in r²SCAN+rVV10 of a compound with moments on an open d shell can be several times too narrow.", "r²SCAN+rVV10 can choose the wrong magnetic order, or give one to a crystal that really has none."], "caution": "Some of these results are doubtful; see the notes after them.", "values": {"sites": {"Gd1": {"Vzz_1e21_V_per_m2": -10.2, "asymmetry": 0.49, "isotope": "155Gd", "quadrupole_coupling_size_MHz": 314, "highest_NQR_line_MHz": 163}, "Gd2": {"Vzz_1e21_V_per_m2": -9.9, "asymmetry": 0.61, "isotope": "155Gd", "quadrupole_coupling_size_MHz": 304, "highest_NQR_line_MHz": 161}, "Gd3": {"Vzz_1e21_V_per_m2": -11.9, "asymmetry": 0.26, "isotope": "155Gd", "quadrupole_coupling_size_MHz": 366, "highest_NQR_line_MHz": 185}, "Gd4": {"Vzz_1e21_V_per_m2": -6.18, "asymmetry": 0.45, "isotope": "155Gd", "quadrupole_coupling_size_MHz": 190, "highest_NQR_line_MHz": 98.1}, "Gd5": {"Vzz_1e21_V_per_m2": -4.65, "asymmetry": 0.8, "isotope": "155Gd", "quadrupole_coupling_size_MHz": 143, "highest_NQR_line_MHz": 78.6}, "Gd6": {"Vzz_1e21_V_per_m2": -6.1, "asymmetry": 0.73, "isotope": "155Gd", "quadrupole_coupling_size_MHz": 187, "highest_NQR_line_MHz": 102}, "Gd7": {"Vzz_1e21_V_per_m2": -10.3, "asymmetry": 0.41, "isotope": "155Gd", "quadrupole_coupling_size_MHz": 317, "highest_NQR_line_MHz": 163}, "Co": {"Vzz_1e21_V_per_m2": 8.54, "asymmetry": 0.48, "isotope": "59Co", "quadrupole_coupling_size_MHz": 86.7, "highest_NQR_line_MHz": 18.1}, "I1": {"Vzz_1e21_V_per_m2": -16.1, "asymmetry": 0.99, "isotope": "127I", "quadrupole_coupling_size_MHz": 268, "highest_NQR_line_MHz": 71.0}, "I2": {"Vzz_1e21_V_per_m2": 4.6, "asymmetry": 0.84, "Vzz_axis": "at 22° to its shortest bond (to Gd)", "isotope": "127I", "quadrupole_coupling_size_MHz": 76.5, "highest_NQR_line_MHz": 20.8}, "I3": {"Vzz_1e21_V_per_m2": 17.3, "asymmetry": 0.97, "Vzz_axis": "towards a neighbouring Gd", "isotope": "127I", "quadrupole_coupling_size_MHz": 288, "highest_NQR_line_MHz": 76.7}, "I4": {"Vzz_1e21_V_per_m2": 16.3, "asymmetry": 0.94, "Vzz_axis": "along a (towards a neighbouring Gd)", "isotope": "127I", "quadrupole_coupling_size_MHz": 271, "highest_NQR_line_MHz": 72.3}, "I5": {"Vzz_1e21_V_per_m2": -6.15, "asymmetry": 0.7, "Vzz_axis": "at 87° to its shortest bond (to Gd)", "isotope": "127I", "quadrupole_coupling_size_MHz": 102, "highest_NQR_line_MHz": 28.5}, "I6": {"Vzz_1e21_V_per_m2": -5.11, "asymmetry": 0.84, "Vzz_axis": "at 87° to its shortest bond (to Gd)", "isotope": "127I", "quadrupole_coupling_size_MHz": 85.0, "highest_NQR_line_MHz": 23.1}, "I7": {"Vzz_1e21_V_per_m2": 4.21, "asymmetry": 0.79, "Vzz_axis": "at 18° to its shortest bond (to Gd)", "isotope": "127I", "quadrupole_coupling_size_MHz": 70.0, "highest_NQR_line_MHz": 19.2}, "I8": {"Vzz_1e21_V_per_m2": 4.73, "asymmetry": 0.66, "Vzz_axis": "at 19° to its shortest bond (to Gd)", "isotope": "127I", "quadrupole_coupling_size_MHz": 78.7, "highest_NQR_line_MHz": 22.0}, "I9": {"Vzz_1e21_V_per_m2": 16.2, "asymmetry": 0.97, "Vzz_axis": "towards a neighbouring Gd", "isotope": "127I", "quadrupole_coupling_size_MHz": 269, "highest_NQR_line_MHz": 71.6}, "I10": {"Vzz_1e21_V_per_m2": 16.4, "asymmetry": 0.96, "Vzz_axis": "along c (towards a neighbouring Gd)", "isotope": "127I", "quadrupole_coupling_size_MHz": 273, "highest_NQR_line_MHz": 72.7}, "I11": {"Vzz_1e21_V_per_m2": 4.33, "asymmetry": 0.39, "Vzz_axis": "at 16° to its shortest bond (to Gd)", "isotope": "127I", "quadrupole_coupling_size_MHz": 72.1, "highest_NQR_line_MHz": 21.0}, "I12": {"Vzz_1e21_V_per_m2": -16.7, "asymmetry": 0.95, "Vzz_axis": "at 87° to its shortest bond (to Gd)", "isotope": "127I", "quadrupole_coupling_size_MHz": 277, "highest_NQR_line_MHz": 73.9}}}, "structure": {"cell": {"a": 9.592, "b": 9.616, "c": 9.651, "alpha": 107.54, "beta": 107.38, "gamma": 107.6}, "sites": [["Gd", "1a", 0, 0, 0], ["Gd", "1a", 0.0603, 0.6032, 0.202], ["Gd", "1a", 0.1342, 0.3341, 0.4107], ["Gd", "1a", 0.3268, 0.3993, 0.1318], ["Gd", "1a", 0.5565, 0.828, 0.6244], ["Gd", "1a", 0.7354, 0.2028, 0.0707], ["Gd", "1a", 0.9232, 0.2623, 0.7938], ["Co", "1a", 0.0328, 0.3027, 0.1059], ["I", "1a", 0.109, 0.9843, 0.3324], ["I", "1a", 0.1958, 0.6987, 0.5765], ["I", "1a", 0.2621, 0.3836, 0.7874], ["I", "1a", 0.353, 0.0726, 0.0299], ["I", "1a", 0.4269, 0.7766, 0.266], ["I", "1a", 0.5071, 0.4673, 0.4968], ["I", "1a", 0.5535, 0.1604, 0.7125], ["I", "1a", 0.6401, 0.8277, 0.957], ["I", "1a", 0.7121, 0.5322, 0.179], ["I", "1a", 0.799, 0.2273, 0.4204], ["I", "1a", 0.8906, 0.9078, 0.6265], ["I", "1a", 0.9598, 0.6218, 0.8725]], "relaxed_in": "r²SCAN+rVV10", "starting_structure": "a calculated one from the Open Quantum Materials Database"}, "ground_state": {"method": "r²SCAN+rVV10", "program": "dft", "energy_above_hull_meV_per_atom": 9, "magnetic_order": "ferrimagnetic"}, "notes_on_the_results": {"notes": ["By Löwdin's projections, I10's p orbital along the axis of Vzz holds 1.70 electrons, and the two across it 1.82 each on average; I12's p orbital along the axis of Vzz holds 1.87 electrons, and the two across it 1.74 each on average; I3's p orbital along the axis of Vzz holds 1.70 electrons, and the two across it 1.82 each on average. These counts move charge from anions to cations, so they compare only between sites with like neighbours, and to about 0.03 electron. In our tests an imbalance of under 0.2 electron followed the gradient poorly.", "The gradient at Gd1, Gd2, Gd3, Gd4, Gd5, Gd6 and Gd7 is less sure than the known error says: in our tests on three metals, Gd's was 0.4 to 1.6 times the measured one.", "Where the asymmetry is near 1, Vzz's sign and axis say little.", "The remaining notes are on the crystal's structure and ground state.", "The crystal's relaxation began in space group R-3 with 20 atoms in the primitive cell, and didn't keep that symmetry.", "The ground state's band edges weren't searched for again with spin–orbit coupling, so its gap with that may be too wide."]}, "run_times": {"this_property": ["r²SCAN+rVV10 single point with electric field gradients (20 atoms, 160 k-points, spin-polarised): 31 min on 16 vCPUs (AMD EPYC).", "r²SCAN+rVV10 single point (20 atoms, 160 k-points, spin-polarised): 39 min on 16 vCPUs (Intel Xeon).", "Together these used 19 vCPU-hours."]}}